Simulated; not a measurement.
{"formula": "Zn5Al3", "space_group": "Cmmm", "property": "plasma frequency and Fermi velocity", "method": {"name": "r²SCAN", "program": "The DFT code and BoltzTraP2 26.3.1", "known_error": "In our tests on 28 metals, its plasma frequencies missed the measured ones by 13% in the median and were mostly too high, most of all in the magnets Fe and FeSn, at 1.7 and 2.6 times the measured."}, "notes": ["BoltzTraP2 interpolated the bands from 5219 irreducible k-points. The sums over the Fermi surface are at 300 K, without spin–orbit coupling. The plasma frequency is Drude's, unscreened. All electrons are taken to have one mean free path λ, which isn't calculated. Correlations that make electrons heavier are left out."], "values": {"plasma_frequency_eV": 10.99, "rms_fermi_velocity_1e5_m_per_s": 15.7, "resistivity_times_mean_free_path_1e-16_ohm_m2": 6.56, "lowest_plasma_frequency_eV": 10.72, "highest_plasma_frequency_eV": 11.44, "resistivity_times_mean_free_path_along_best_axis_1e-16_ohm_m2": 6.08, "resistivity_times_mean_free_path_along_worst_axis_1e-16_ohm_m2": 6.88}, "structure": {"cell": {"a": 7.838, "b": 7.854, "c": 3.925}, "sites": [["Zn", "2a", 0, 0, 0], ["Zn", "4e", 0.25, 0.25, 0], ["Zn", "4h", 0.2516, 0, 0.5], ["Al", "2b", 0.5, 0, 0], ["Al", "4j", 0, 0.2453, 0.5]], "relaxed_in": "r²SCAN", "starting_structure": "a calculated one from the Alexandria database"}, "ground_state": {"method": "r²SCAN", "program": "dft", "energy_above_hull_meV_per_atom": 42, "magnetic_order": "none"}, "notes_on_the_results": {"notes": ["The plasma frequency is 11.44 eV along c, 10.80 along b and 10.72 along a, with a root mean square of 10.99. On their own k-mesh, these sums have 0.28 states per eV and atom at the Fermi level.", "The resistivity times λ is 6.08 × 10⁻¹⁶ Ω m² along c, 6.79 along b and 6.88 along a, with a harmonic mean of 6.56."]}, "run_times": {"this_property": ["r²SCAN single point with band energies (8 atoms, 350 k-points, bands at 111 k-points): 13 s on 4 vCPUs (AMD EPYC).", "r²SCAN single point with band energies, 13 runs (8 atoms, 350 k-points): from 6 s (bands at 320 k-points) to 13 s (bands at 1,044 k-points) on 16 vCPUs (AMD EPYC), summing to 2.0 min.", "BoltzTraP2, band interpolation and Boltzmann transport, 4 runs (8 atoms, 10 bands): from 17 s (111 irreducible k-points) to 38 s (1,884 irreducible k-points) on 4 vCPUs (AMD EPYC), summing to 97 s.", "BoltzTraP2, band interpolation and Boltzmann transport (8 atoms, 10 bands, 5,219 irreducible k-points): 2.1 min on 32 vCPUs (Intel Xeon).", "Together these used 1.8 vCPU-hours."]}}